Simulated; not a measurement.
{"material": "amorphous Zr₅₈Ta₃₀Si₁₂ oxide", "nominal_atomic_percent": {"O": 68.25, "Si": 3.81, "Ta": 9.52, "Zr": 18.41}, "how_its_cells_were_made": "The learned potential PET-MAD-S 1.6 cooled 6 melts of about 104 atoms (starting temperature 4000 to 4500 K) at 88 to 99 K/ps, with its pressure corrected to DFT's, to 45% of their starting temperature, and then to 300 K in a few ps. VASP, in r²SCAN+rVV10 without spin, then relaxed each glass's atoms and volume at 0 K. Springs kept the hot anions from pairing. So fast a quench leaves more disorder than a real glass has, and the composition may really crystallise or unmix.", "cell": "Number 6 of 6. One cell's values scatter about the glass's.", "atoms_in_the_cell": {"O": 69, "Si": 3, "Ta": 10, "Zr": 19}, "structure": {"method": "A learned potential's quench, last relaxed in r²SCAN+rVV10 by our DFT code.", "cubic_cell_side_angstrom": 10.899, "positions_angstrom": {"O": [[10.81, 5.95, 10.43], [2.82, 1.21, 4.01], [7.66, 8.32, 0.37], [0.11, 10.36, 5.31], [0.69, 1.26, 1.72], [0.95, 7.88, 6.87], [3.24, 0.4, 7.02], [7.92, 10.28, 8.96], [8.11, 4.31, 7.75], [1.07, 1.88, 7.12], [4.98, 5.85, 0.87], [6.99, 7.44, 7.48], [6.6, 7.59, 4.88], [6.43, 3.99, 5.47], [9.41, 1.09, 7.63], [2.49, 4.17, 6.19], [9.52, 5.94, 2.35], [5.18, 2.09, 4.65], [3.13, 4.04, 3.53], [0.78, 2.62, 9.49], [10.18, 0.28, 10.38], [2.45, 3.13, 1.0], [5.87, 10.42, 7.28], [1.0, 10.37, 8.22], [6.65, 1.88, 7.81], [10.24, 8.84, 0.98], [3.4, 1.95, 9.68], [5.11, 2.81, 0.76], [4.4, 7.66, 2.86], [5.44, 0.43, 10.2], [2.7, 7.07, 4.72], [8.74, 2.15, 3.07], [9.77, 7.92, 4.77], [9.71, 8.12, 9.46], [3.74, 9.96, 9.12], [0.96, 6.74, 3.16], [2.48, 4.73, 9.52], [4.82, 5.71, 4.44], [0.34, 4.8, 7.75], [6.82, 4.04, 2.95], [4.35, 7.88, 7.02], [2.3, 5.91, 1.02], [5.28, 5.42, 7.23], [5.39, 9.97, 1.47], [0.61, 4.28, 2.38], [10.71, 5.01, 4.73], [2.56, 9.42, 5.59], [9.86, 10.79, 2.76], [3.92, 8.25, 0.34], [1.96, 10.13, 0.38], [4.37, 2.94, 7.38], [7.91, 5.55, 10.84], [5.99, 4.09, 9.62], [6.95, 6.57, 2.4], [1.44, 9.42, 3.08], [7.62, 0.78, 5.22], [5.13, 6.95, 9.36], [7.57, 2.52, 0.53], [0.45, 1.96, 4.5], [3.73, 0.9, 1.31], [10.07, 3.33, 0.47], [5.0, 9.93, 4.46], [8.25, 5.73, 5.17], [8.0, 0.05, 0.76], [6.4, 1.27, 2.72], [9.5, 6.61, 7.13], [8.46, 9.53, 6.41], [2.11, 7.51, 9.09], [8.79, 2.93, 5.38]], "Si": [[3.64, 2.28, 0.35], [10.8, 5.51, 3.21], [5.5, 6.96, 7.81]], "Ta": [[8.32, 7.67, 6.0], [3.82, 10.1, 0.08], [6.41, 1.05, 0.82], [6.72, 5.71, 4.09], [6.35, 3.85, 7.87], [7.59, 0.15, 7.17], [0.52, 10.13, 1.7], [0.07, 1.02, 8.65], [7.18, 2.55, 4.32], [8.87, 9.56, 10.35]], "Zr": [[4.43, 8.11, 4.93], [4.7, 0.94, 8.2], [4.63, 0.52, 3.39], [4.23, 3.89, 5.36], [1.76, 0.56, 5.65], [2.22, 3.42, 7.98], [9.46, 1.68, 1.23], [1.64, 2.62, 2.99], [0.19, 6.76, 8.44], [3.39, 6.39, 10.28], [9.67, 0.81, 4.53], [5.76, 7.81, 1.32], [0.87, 4.23, 0.11], [9.66, 4.57, 6.38], [3.01, 6.06, 2.93], [0.88, 8.23, 4.81], [2.54, 9.04, 7.66], [6.52, 4.47, 0.74], [9.26, 6.77, 0.57]]}}, "density": {"method": "The volume that VASP's r²SCAN+rVV10 gave after the learned potential's quench.", "known_error": "It was 4% from the measured density (root mean square) in 45 oxide glasses and dense films.", "g_per_cm3": 6.07}, "thermal_conductivity": {"method": "Calculated by the harmonic theory of Allen and Feldman, in r²SCAN+rVV10 without spin, by our plane-wave PAW DFT code. That relaxed the cell's atoms again at its volume, to 0.003 eV/Å, and found its force constants by perturbation theory, at 500 eV and Γ. They were interpolated to 4×4×4 wavevectors, with the long-ranged forces of the Born charges. A mode's diffusivity sums its couplings to the others by the heat flux, and we gave that sum's delta function a Gaussian's standard deviation of 1.1 meV, which is four spacings of the lower half of the modes. The modes have Bose–Einstein statistics, and the structure is frozen at every temperature. Anharmonicity, the long free paths of sound waves, any electrons' heat and a film's interfaces are left out.", "known_error": "It usually reads low, and it failed its check on films. For about 55 bulk oxide glasses at room temperature, it gave a median 0.8 of the measured value, and 0.65 to 1.1 for eight in ten. About a quarter of those were measured as diffusivities, which we multiplied by our own heat capacities. For 19 oxide and nitride films the median was 0.8 too, but that range was 0.5 to 1.6, and it predicted the changes between one laboratory's films no better than assuming none. In–Zn and In–Ga–Zn oxides read 0.45 to 0.75, and no oxide of Hf or Zr could be checked. Other temperatures are nearly unchecked, and the cold values can be much lower still, as Si₃N₄'s was at 100 K.", "at_300_k_w_per_m_k": 0.872, "along_x_y_and_z_at_300_k_w_per_m_k": [0.901, 0.842, 0.873], "by_temperature_w_per_m_k": {"100 K": 0.424, "150 K": 0.594, "200 K": 0.718, "250 K": 0.807, "300 K": 0.872, "400 K": 0.955, "500 K": 1.0, "600 K": 1.03}}, "dielectric_response": {"method": "Perturbation theory in r²SCAN+rVV10 by our DFT code, on a shifted 2×2×2 mesh, with the ions' part from the harmonic modes at Γ. One soft mode can dominate that part in a cell.", "known_error": "These weren't themselves checked against measurements. In 356 oxide cells both constants were a median 2% above those of a method in VASP, whose static constant erred by about 25% against measured oxides. That one was 1.6 to 1.8 times too high for five of nine films with much La or Zr, and only 0.4 to 0.6 of the four highest measured constants, those of Nb₂O₅, SrTa₂O₆, LaLuO₃ and a bismuth borate.", "electronic_dielectric_constant": 4.39, "static_dielectric_constant": 22.4, "mean_born_charges_e": {"O": -2.49, "Si": 3.73, "Ta": 6.0, "Zr": 5.31}}, "run_times": ["r²SCAN+rVV10 relaxation, perturbation theory with a field and Allen–Feldman sums in our DFT code (101 atoms): 575 s on 16 vCPUs (AMD EPYC)."]}